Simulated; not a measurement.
{"formula": "Ba3Mg", "space_group": "P4/mmm", "property": "magnetic ground state among collinear orders", "method": {"name": "r²SCAN", "program": "dft", "known_error": "On metals with no moment on V to Ni or in an f shell in our tests, it told rightly whether a magnet has a net moment or is an antiferromagnet in 4 of 7, gave moments to 7 of 18 that have no magnetic order, and made weak magnets' moments several times too large. Its competing phases and elements may have used any of our builds. Put on one zero, their energies agreed within 0.13 meV per atom in nine of ten, but about one magnetic run in fifty ended in another state."}, "notes": ["The moments are spins alone, and a site's is that within a sphere whose radius is about 0.4 of its atom's shortest bond.", "A label such as Ba1 counts that element's sites, in the structure's order."], "caution": "Some of these results are doubtful; see the notes after them.", "values": {"magnetic_order": "ferrimagnetic", "kind_of_order_is_decided_in_this_method": false, "net_moment_μB_per_formula_unit": 0.12, "magnetisation_T": 0.006, "site_moments_μB": {"Ba1": -0.08, "Mg": 0.13}, "spin_polarisation_at_fermi_level_percent": -22, "list_of_orders": [{"order": "weak moments", "energy_meV_per_magnetic_atom": 0}, {"order": "no moments", "energy_meV_per_magnetic_atom": 29}]}, "structure": {"cell": {"a": 4.434, "c": 11.25}, "sites": [["Ba", "1a", 0, 0, 0], ["Ba", "2h", 0.5, 0.5, 0.3139], ["Mg", "1b", 0, 0, 0.5]], "relaxed_in": "r²SCAN", "starting_structure": "a calculated one from the Alexandria database"}, "ground_state": {"method": "r²SCAN", "program": "dft", "energy_above_hull_meV_per_atom": 10}, "notes_on_the_results": {"notes": ["A rougher run with slight opposed spins ended close enough in energy to parallel spins that those may not be the lowest, so the kind of order isn't decided.", "By their coarse meshes of k-points, the list's energies can be several meV off.", "The polarisation is averaged over about 0.1 eV, and is negative since it favours the minority spin.", "Spins are parallel out to 4.43 Å, and opposed in all of the Ba1–Mg pairs at 5.63 Å and in none of the Ba1–Ba1 pairs at 6.27 Å. DFT often gives a metal weak moments that the real one lacks, so this one's may not be real.", "This is the lowest state found from five collinear starts. The list's distances and energies, per magnetic atom, are from rougher runs with fewer k-points, on the structure relaxed from parallel spins. With the two compared states relaxed and with the full k-points, the best other state whose large spins aren't parallel, which has no moments, lies 28 meV per magnetic atom higher. One rougher run, whose opposed spins are slight within the atomic spheres, ended 9.3 meV per magnetic atom above parallel spins, and isn't counted among the other states. So parallel spins may lead by less or not at all. The atoms that count as magnetic here are 1/3 of the Ba and all of the Mg."]}}